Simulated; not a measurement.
{"formula": "Zn2SnO4", "space_group": "P4_122", "property": "a dopant's or impurity's charge states, levels and formation energy", "of": {"defect": "interstitial Ni"}, "series": ["Guests between the atoms in Zn2SnO4 (P4_122)", "Ni between the atoms in different crystals"], "results": {"r²SCAN": {"method": {"name": "r²SCAN supercell at one k-point, searched from several starting structures in PBEsol, corrected for its size, and set against HSE06's band edges", "program": "VASP 6.6.1 for the supercells and the alignment of the band edges, and our DFT code for the host's permittivities, gap in HSE06 and competing phases, with our own scripts for the search, the relaxations and the size correction", "known_error": "As it's run here, against 10 measured levels of interstitials (all in Si or Ge), this method was 0.08 eV off on average, or 7% of the gap (18% at worst), where guessing mid-gap is 27% off. Any that it didn't find in the gap (2) count as at its edge. That passed our mark. The tests of the method as it's run here weren't blind: the calculation, and our rules for which values count, were refined after results on those cases had been seen, though nothing was fitted to them. Formation energies were checked only for 8 interstitial 3d metals in Si, and were 0.43 eV (16%) from measured ones on average, and mostly too low.", "formation_energies": "They are VASP's, and aren't shifted to our DFT code's, since no repeat in that code gave one. Only one of the host's elements is set by our DFT code's formation energy of the host. VASP's PAW files here are lighter, and on 247 binary compounds such files' formation energies differed from our DFT code's by 2% on average, but by up to 0.6 eV an ion in oxides."}, "values": {"stable_charges": null, "transition_levels": null, "formation_energy_with_fermi_level_at_valence_band_top_eV": null, "formation_energy_with_fermi_level_in_mid_gap_eV": null}}, "HSE06": {"method": {"name": "HSE06 supercell at one k-point, with the atoms relaxed from where r²SCAN left them after a search in PBEsol, and also from where the other hybrid did, and corrected for its size", "program": "Our DFT code, after the semilocal runs in VASP 6.6.1, with our own scripts for the search, the relaxations and the size correction", "known_error": "As it's run here, against 9 measured levels of interstitials (all in Si or Ge), this method was 0.13 eV off on average, or 12% of the gap (28% at worst), where guessing mid-gap is 26% off. Any that it didn't find in the gap (2) count as at its edge. That missed our pass mark, since it lacked over a fifth of the levels. It gave no value for 1 more. The tests of the method as it's run here weren't blind: the calculation, and our rules for which values count, were refined after results on those cases had been seen, though nothing was fitted to them."}, "values": {"stable_charges": null, "transition_levels": null}}, "DD-RSH-CAM": {"method": {"name": "DD-RSH-CAM supercell at one k-point, with the atoms relaxed from where r²SCAN left them after a search in PBEsol, and corrected for its size", "program": "Our DFT code, after the semilocal runs in VASP 6.6.1, with our own scripts for the search, the relaxations and the size correction", "known_error": "As it's run here, against 9 measured levels of interstitials (all in Si or Ge), this method was 0.23 eV off on average, or 20% of the gap (54% at worst), and mostly too high, where guessing mid-gap is 26% off. Any that it didn't find in the gap (2) count as at its edge. That missed our pass mark, since it lacked over a fifth of the levels. It gave no value for 1 more. The tests of the method as it's run here weren't blind: the calculation, and our rules for which values count, were refined after results on those cases had been seen, though nothing was fitted to them."}, "values": {"stable_charges": null, "transition_levels": null}}}, "agreement": "No functional gave this defect settled charges or levels, so there are none to compare. At a charge of +4 the two hybrids ended in different structures. Each tried the other's only where its notes say so, and no value of r²SCAN's comes from either. At a charge of +4 their spins differ, with a net moment of 0 μB in r²SCAN, 0 μB in HSE06 and 4 μB in DD-RSH-CAM.", "explaining_quantities": {"about": "These are for the first supercell, and the charges that came out stable, except those whose energy is only an estimate. Each functional relaxes from the last one's structure, and stops once it's predicted to gain under 8 meV more (16 in r²SCAN, after its first step), so distances may be a few hundredths of an Å off its own minimum, or still the last one's. One k-point can split bonds that should be equal, by as much as 6% for a soft centre in a narrow gap, and so a splitting of that size doesn't show a real distortion. A guest's move off its site may be false too. Orbitals are Kohn–Sham ones at the supercell's one k-point, which misses the band edges, and count from that functional's own valence-band top with no correction for the cell's charge, so they aren't transition levels. The nearest atoms needn't all be bonded.", "host_band_edges_on_r²SCAN's_structure_with_the_mean_potentials_aligned": {"r²SCAN": {"valence_band_top_eV": 0.0, "conduction_band_bottom_eV": 2.01}, "HSE06": {"valence_band_top_eV": -0.96, "conduction_band_bottom_eV": 2.31}}, "r²SCAN": {"moments_and_shares": "within VASP's atomic spheres", "by_charge": {"+3": {"is_settled": false, "nearest_atoms_Å": {"O": [1.92, 1.92, 1.92, 1.92, 2.19, 2.19], "Zn": [2.33, 2.33]}, "largest_move_of_a_host_atom_Å": 0.51, "the_cell's_moment_μB": 1, "moment_on_the_guest_μB": 0.91, "highest_filled_orbital": {"eV": -0.06, "percent_on_the_guest": 0}, "lowest_empty_orbital": {"eV": 0.68, "percent_on_the_guest": 47}}, "+2": {"is_settled": false, "nearest_atoms_Å": {"O": [2.05, 2.05, 2.07, 2.07, 2.15, 2.16], "Zn": [2.3, 2.3]}, "largest_move_of_a_host_atom_Å": 0.46, "the_cell's_moment_μB": 2, "moment_on_the_guest_μB": 1.59, "highest_filled_orbital": {"eV": 0.08, "percent_on_the_guest": 27}, "lowest_empty_orbital": {"eV": 2.4, "percent_on_the_guest": 68}}, "+1": {"is_settled": false, "nearest_atoms_Å": {"O": [1.86, 1.87, 2.12], "Zn": [2.29]}, "largest_move_of_a_host_atom_Å": 0.5, "the_cell's_moment_μB": 1, "moment_on_the_guest_μB": 0.9, "highest_filled_orbital": {"eV": 1.55, "percent_on_the_guest": 83}, "lowest_empty_orbital": {"eV": 2.63, "percent_on_the_guest": 13}}}}, "HSE06": {"moments_and_shares": "Hirshfeld's and Voronoi's, in our DFT code", "by_charge": {"+3": {"is_settled": false, "nearest_atoms_Å": {"O": [1.89, 1.89, 1.9, 1.9, 2.2, 2.19], "Zn": [2.35, 2.35]}, "largest_move_of_a_host_atom_Å": 0.52, "the_cell's_moment_μB": 1, "moment_on_the_guest_μB": 0.94, "highest_filled_orbital": {"eV": -0.07, "percent_on_the_guest": 0}, "lowest_empty_orbital": {"eV": 2.21, "percent_on_the_guest": 45}}, "+2": {"is_settled": false, "nearest_atoms_Å": {"O": [2.05, 2.05, 2.06, 2.06, 2.16, 2.16], "Zn": [2.31, 2.31]}, "largest_move_of_a_host_atom_Å": 0.46, "the_cell's_moment_μB": 2, "moment_on_the_guest_μB": 1.67, "highest_filled_orbital": {"eV": 0.01, "percent_on_the_guest": 13}, "lowest_empty_orbital": {"eV": 3.9, "percent_on_the_guest": 3}}, "+1": {"is_settled": false, "nearest_atoms_Å": {"O": [1.86, 1.87, 2.13], "Zn": [2.31]}, "largest_move_of_a_host_atom_Å": 0.5, "the_cell's_moment_μB": 1, "moment_on_the_guest_μB": 0.91, "highest_filled_orbital": {"eV": 1.5, "percent_on_the_guest": 75}, "lowest_empty_orbital": {"eV": 3.96, "percent_on_the_guest": 3}}}}, "DD-RSH-CAM": {"moments_and_shares": "Hirshfeld's and Voronoi's, in our DFT code", "by_charge": {"+4": {"is_settled": false, "nearest_atoms_Å": {"O": [2.0, 2.04, 2.08, 2.09, 2.13, 2.29], "Zn": [2.41]}, "largest_move_of_a_host_atom_Å": 1.32, "the_cell's_moment_μB": 4, "moment_on_the_guest_μB": 1.84, "highest_filled_orbital": {"eV": -0.05, "percent_on_the_guest": 0}, "lowest_empty_orbital": {"eV": 3.57, "percent_on_the_guest": 3}}, "+2": {"is_settled": false, "nearest_atoms_Å": {"O": [2.05, 2.05, 2.06, 2.06, 2.16, 2.17], "Zn": [2.31, 2.31]}, "largest_move_of_a_host_atom_Å": 0.47, "the_cell's_moment_μB": 2, "moment_on_the_guest_μB": 1.79, "highest_filled_orbital": {"eV": -0.07, "percent_on_the_guest": 0}, "lowest_empty_orbital": {"eV": 5.4, "percent_on_the_guest": 1}}}}}, "structure": {"host": {"relaxed_in": "r²SCAN", "relaxed_by": "our DFT code", "cell": {"a": 6.133, "c": 8.615}, "sites": [["Zn", "4a", 0, 0.225, 0], ["Zn", "4c", 0.2538, 0.2538, 0.375], ["Sn", "4b", 0.5, 0.2339, 0], ["O", "8d", 0.0103, 0.2554, 0.7561], ["O", "8d", 0.2574, 0.4776, 0.9901]], "starting_structure": "a calculated one from the Alexandria database"}, "defect_in_r²SCAN": {"supercell_vectors_Å": [[6.133, 6.133, -8.615], [6.133, -6.133, -8.615], [-6.133, 6.133, -8.615]], "the_16_nearest_atoms_from_the_guest_by_charge_Å": {"+3, not settled": [["O", -1.32, -1.4, -0.05], ["O", 1.33, 1.39, -0.02], ["O", 1.32, -1.4, 0.05], ["O", -1.33, 1.39, 0.02], ["O", 0.09, -0.04, 2.19], ["O", -0.09, -0.04, -2.19], ["Zn", -1.8, 0.05, 1.48], ["Zn", 1.8, 0.06, -1.49], ["Sn", 0.0, 3.03, 0.0], ["Sn", 1.65, -1.54, 2.19], ["Sn", -1.65, -1.54, -2.19], ["Sn", 0.0, -3.16, 0.0], ["Zn", 1.71, 1.56, 2.23], ["Zn", -1.72, 1.56, -2.23], ["O", 0.16, -2.99, 2.04], ["O", -0.16, -2.99, -2.04]], "+2, not settled": [["O", 1.4, -1.5, 0.06], ["O", -1.4, -1.5, -0.06], ["O", 1.41, 1.51, -0.01], ["O", -1.41, 1.51, 0.01], ["O", 0.08, -0.04, 2.15], ["O", -0.08, -0.03, -2.15], ["Zn", 1.83, 0.09, -1.39], ["Zn", -1.84, 0.08, 1.38], ["Sn", 0.0, 3.05, 0.0], ["Sn", 1.65, -1.54, 2.16], ["Sn", -1.66, -1.54, -2.16], ["Sn", 0.0, -3.15, 0.0], ["Zn", 1.71, 1.57, 2.18], ["Zn", -1.72, 1.57, -2.19], ["O", 0.15, -2.99, 2.05], ["O", -0.16, -2.99, -2.05]], "+1, not settled": [["O", -1.83, 0.27, -0.16], ["O", 1.82, 0.27, -0.31], ["O", -0.03, -1.07, 1.83], ["Zn", 0.03, 2.28, -0.19], ["Zn", 1.79, -1.38, 0.92], ["Zn", -1.62, -1.3, -1.43], ["Zn", -1.47, 0.51, 2.02], ["O", 0.08, -1.15, -2.43], ["O", -0.08, 2.05, 1.88], ["Zn", 1.44, 0.43, -2.4], ["O", 0.1, 2.0, -2.26], ["O", -1.56, -2.83, -0.17], ["O", 1.62, -2.86, -0.32], ["Sn", -1.41, -2.61, 1.88], ["Sn", -3.09, 1.84, -0.23], ["Sn", 3.14, 1.82, -0.22]]}}}, "notes": {"on all the methods": ["Charges from +4 to 0 were calculated, in a supercell of 112 atoms whose images lie 12.2 Å apart. There, at one mean-value k-point, away from Γ, VASP relaxed 49 defect structures with PBEsol, and then, with r²SCAN, the best at each charge that the defect held. A relaxation stops, often at its first step in the second functional, once it is predicted to gain under 4 meV more in the first or 8 meV in the second (16 after its first step), and that gain is counted. One that runs out of steps may have up to 50 meV left. The size correction (after Kumagai and Oba) uses a static permittivity of 10.9.", "Only its likeliest places were calculated, so a lower one may have been missed.", "A guest that takes a host atom's site, and leaves that atom between the others, can count as this defect too, but the search often misses such forms. The values aren't compared with those of the two as separate defects, which may cost less.", "Only the nearest neighbours are listed, so longer bonds may be left out.", "Every value leaves out spin–orbit coupling, which in r²SCAN hardly changes the host's gap.", "The host was relaxed with its symmetry kept. On a coarser k-mesh that both codes took, VASP's gap with the supercell's PAW files differs from our DFT code's in HSE06 by −0.052 eV (−1.6%), and in DD-RSH-CAM by −0.070 eV (−1.5%). The conduction-band bottom is set by our DFT code's gap, so depths below it from VASP's cells would change by as much against VASP's own.", "DD-RSH-CAM's share of exact exchange comes from the electronic permittivity in r²SCAN, and wasn't made self-consistent. Fitted to the screening in the random-phase approximation on r²SCAN's bands, its inverse range is 1.46 Å⁻¹.", "The search can miss a lower structure. In the quickest 59 settled defects of a random sample, twelve further random starting structures at each charge that they held lowered the least energy at some Fermi level by over 0.1 eV in 8, in r²SCAN's first supercell, and by up to 1.3 eV (26% of that gap). This record's search had no such random structures.", "To scale any error here, 0.1 eV is 3.1% of this crystal's gap in HSE06. The tests and other runs of ours that the methods' notes cite mostly used earlier builds of the programs."], "on r²SCAN": ["The band edges are HSE06's, by our DFT code, 3.3 eV apart, with the top placed by VASP. Aligned by the mean electrostatic potential, HSE06's valence-band top lies 0.96 eV below r²SCAN's, and its conduction-band bottom 0.30 eV above r²SCAN's, whose gap is 2.01 eV with the supercell's settings. Unless it is said below, a deep level stays put while those edges move, so its depth changes by that edge's shift.", "The defect's levels aren't settled, since at a charge of 0 a run didn't finish or didn't settle.", "The study goes on without counting those runs of the defect, so none of the numbers below is settled. As the Fermi level rises through the gap, the defect's charge goes from +3 to +2, then +1, then 0. (+3/+2) lies 0.62 eV above the valence-band top and 2.65 eV below the conduction-band bottom. (+2/+1) lies 2.78 eV above the valence-band top and 0.49 eV below the conduction-band bottom. (+1/0) isn't settled: at a charge of 0, a state that holds its electron may be missing. It isn't known whether the defect can turn negative.", "At a charge of +2, with two unpaired electrons and 79% of the atoms' spin on one Ni, it has 6 O at 2.05 to 2.16 Å and 2 Zn at 2.30 Å. At a charge of +1, with one unpaired electron and 88% of the atoms' spin on one Ni, it has 3 O at 1.86 to 2.12 Å. At a charge of +3, with one unpaired electron and 73% of the atoms' spin on one Ni, it has 6 O at 1.92 to 2.19 Å and 2 Zn at 2.33 Å.", "Formation energy, not settled: 0.57 eV with the Fermi level in mid-gap (−3.33 eV at the valence-band top and 3.32 eV or less at the conduction-band bottom), under the conditions of growth that favour the defect most, with a chemical potential, counted from the element at 0 K, of 0.00 eV for Ni, in equilibrium with elemental Ni. Where the energy is below zero, the defect would form until it had moved the Fermi level.", "At a charge of +3 the defect can capture an electron from the conduction-band bottom, which frees 2.65 eV. Its luminescence isn't settled, since its levels aren't, so these numbers are only for information. The atoms then move, by 2.2 amu^½ Å in mass-weighted distance, and give 0.95 eV to phonons, so the emission peaks at 1.70 eV. Of that relaxation, 0.22 eV is the correction for the cell's size, mostly for the ions' polarisation beyond it. The motion and its forces are only those within the cell. By the forces that set off that motion, the phonons' mean energy is 62 meV, and so the Huang–Rhys factor is 15. That makes the band 0.57 eV wide at half its height in the cold, and 0.63 eV at 300 K. The two states' parabolas cross 0.76 eV up, which is the classical barrier to capture without light. Any error in HSE06's gap passes into these energies.", "At a charge of +2 and 0 at least one starting structure didn't settle, or moved atoms too far out for this cell, and is left out. Where Ni has a partly filled d or f shell, its levels are less sure, since r²SCAN misplaces such a shell. At a charge of +4 a state with two unpaired electrons lay lowest in PBEsol, but had some of its charge in a band. So the one that was kept, with no unpaired electrons, may be an excited state, and that charge more stable than it seems. At a charge of 0 a state with two unpaired electrons lay lowest in PBEsol, but had some of its charge in a band. So the one that was kept, with no unpaired electrons, may be an excited state, and that charge more stable than it seems.", "These further numbers aren't settled. By r²SCAN's own states, at +4, +3, +2, +1 and 0, (+1/0) lies 0.40 eV inside the conduction band.", "The chemical potentials rest on energies at 0 K in r²SCAN, by our DFT code, of the elements, the host and any competing phases, each relaxed within its symmetry and searched for lower magnetic states in small cells. Those phases were picked from lists of known and predicted crystals by earlier calculations and learned potentials' estimates, so one may have been missed. Unmeasured cells that seem to be only the host with a little of the guest weren't counted."], "on HSE06": ["The defect's levels aren't settled, since at a charge of 0 a run didn't finish or didn't settle. The study goes on without counting those runs of the defect, so none of the numbers below is settled.", "Our DFT code then relaxed the perfect cell and eight of the defect's structures in HSE06, on the same lattice. The perfect cell's atoms moved by up to 0.02 Å, which gained 0.13 eV, and the defect's structures were given the same moves beforehand. The valence-band top and the gap of 3.31 eV are HSE06's by our DFT code for the crystal's own cell, whose atoms were relaxed likewise, but on a k-mesh and with its symmetry kept. That widened the gap by 0.04 eV.", "At each structure's end our DFT code searched for a lower electronic state, with the net spin free. The atoms were held in that search, so it can miss a state that is lower only once they have moved. For the states that count it found none more than 0.03 eV lower.", "At a charge of +4 the defect was also relaxed from the structure and spin that it has in DD-RSH-CAM, which gave no clearly lower state that it holds tightly.", "As the Fermi level rises through the gap, the defect's charge goes from +3 to +2, then +1, then 0. (+3/+2) lies 0.17 eV above the valence-band top and 3.14 eV below the conduction-band bottom. (+2/+1) lies 2.97 eV above the valence-band top and 0.34 eV below the conduction-band bottom. (+1/0) isn't settled: at a charge of 0, a state that holds its electron may be missing. It isn't known whether the defect can turn negative.", "Counting from the valence-band top, the study from r²SCAN's energies, in HSE06's gap of 3.27 eV on r²SCAN's structure, has (+3/+2) at 0.62 eV; (+2/+1) at 2.78 eV; (+1/0) not settled.", "At a charge of +2, with two unpaired electrons and 83% of the atoms' spin on one Ni, it has 6 O at 2.05 to 2.16 Å and 2 Zn at 2.31 Å. At a charge of +3, with one unpaired electron and 76% of the atoms' spin on one Ni, it has 6 O at 1.89 to 2.20 Å. At a charge of +1, with one unpaired electron and 90% of the atoms' spin on one Ni, it has 3 O at 1.86 to 2.13 Å.", "The defect's own relaxation in HSE06 gained 0.15 eV at +4, 0.07 eV at +3, 0.04 eV at +2, 0.03 eV at +1 and 0.05 eV at 0.", "At a charge of +1 the defect can capture a hole from the valence-band top, which frees 2.97 eV. Its luminescence isn't settled, since its levels aren't, so these numbers are only for information. The atoms then rearrange, by 26.6 amu^½ Å in mass-weighted distance, and give 1.75 eV to phonons, so the emission peaks at 1.22 eV. Of that relaxation, 0.34 eV is the correction for the cell's size, mostly for the ions' polarisation beyond it. The motion and its forces are only those within the cell. An atom moves by 1.5 Å or more, even to the nearest copy of the final structure. By the forces that set off that motion, the phonons' mean energy is 41 meV, and so the Huang–Rhys factor is 42. That makes the band 0.63 eV wide at half its height in the cold, and 0.78 eV at 300 K. The two states' parabolas cross 0.21 eV up, which is the classical barrier to capture without light. Any error in HSE06's gap passes into these energies.", "At a charge of +2 and 0 at least one starting structure didn't settle, or moved atoms too far out for this cell, and is left out. Where Ni has a partly filled d or f shell, its levels are less sure, since its starting structures and spins come from semilocal functionals, and a hybrid too can misplace such a shell. That near the valence-band top, and at so high a charge, (+3/+2) may not lie in the gap at all, given the error of the correction for the cell's size.", "These further numbers aren't settled. Another state at a charge of 0 isn't counted, since some of the charge is in a band. Another state at a charge of +4 isn't counted, since a carrier is held only weakly or loosely, and a distortion that wasn't calculated might trap it. If they are counted, then by HSE06's own states, at +4, +3, +2, +1 and 0, (+1/0) lies 0.47 eV inside the conduction band, and the uncounted state at a charge of +4 misses being stable by 0.37 eV. The energy of so spread an electron depends on the cell. At its one k-point, the perfect crystal's lowest empty level lies 0.71 eV above the conduction-band bottom, and the electron gains up to 0.10 eV by exchange with itself. The energy of so spread a hole depends on the cell. At its one k-point, the perfect crystal's highest filled level lies 0.04 eV below the valence-band top, and the hole gains up to 0.10 eV by exchange with itself."], "on DD-RSH-CAM": ["The defect's levels aren't settled, since at a charge of 0 a run didn't finish or didn't settle. The study goes on without counting those runs of the defect, so none of the numbers below is settled.", "Our DFT code then relaxed the perfect cell and seven of the defect's structures in DD-RSH-CAM, on the same lattice. The perfect cell's atoms moved by up to 0.04 Å, which gained 0.55 eV, and the defect's structures were given the same moves beforehand. The valence-band top and the gap of 4.78 eV are DD-RSH-CAM's by our DFT code for the crystal's own cell, whose atoms were relaxed likewise, but on a k-mesh and with its symmetry kept. That widened the gap by 0.08 eV. DD-RSH-CAM's share of exact exchange falls from 100% at short range to 24% at long range, which is the inverse of the crystal's electronic permittivity, and is half way between at 0.3 Å.", "At each structure's end our DFT code searched for a lower electronic state, with the net spin free. The atoms were held in that search, so it can miss a state that is lower only once they have moved. At a charge of +4 the state that counts is that search's, with four unpaired electrons, and lies 0.07 eV below the state with two unpaired electrons from which the search began, which is part of its gain on relaxing. At a charge of 0 it found a state 0.27 eV lower, with a net moment of 2.0 μB, which isn't counted, since a carrier is in a band or a wide orbital there, which gains too much by exchange with itself in so small a cell.", "As the Fermi level rises through the gap, the defect's charge goes from +4 to +2, then +1, then 0. (+4/+2) lies 0.82 eV above the valence-band top and 3.96 eV below the conduction-band bottom. It takes more than one electron at once (negative U), and there the charge +3 lies 0.52 eV higher. (+2/+1) isn't settled: at a charge of +1, a further electron may well be held like the one before it, but this method can't show by how much. (+1/0) isn't settled: at a charge of +1, a further electron may well be held like the one before it, but this method can't show by how much. It isn't known whether the defect can turn negative.", "Counting from the valence-band top, the study from r²SCAN's energies, in HSE06's gap of 3.3 eV, has (+3/+2) at 0.62 eV; (+2/+1) at 2.78 eV; (+1/0) not settled. That puts (+3/+2) 2.65 eV and (+2/+1) 0.49 eV below HSE06's conduction-band bottom.", "At a charge of +2, with two unpaired electrons and 89% of the atoms' spin on one Ni, it has 6 O at 2.05 to 2.17 Å and 2 Zn at 2.31 Å. At a charge of +4, with four unpaired electrons and 90% of the atoms' spin on one Ni and two O, it has 6 O at 2.00 to 2.29 Å and 1 Zn at 2.41 Å, and one Zn atom has moved 1.3 Å away from it.", "The defect's own relaxation in DD-RSH-CAM gained 1.56 eV at +4, 0.09 eV at +3, 0.06 eV at +2, 0.05 eV at +1 and 0.17 eV at 0.", "At a charge of +2 and 0 at least one starting structure didn't settle, or moved atoms too far out for this cell, and is left out. Where Ni has a partly filled d or f shell, its levels are less sure, since its starting structures and spins come from semilocal functionals, and a hybrid too can misplace such a shell.", "These further numbers aren't settled. Another state at a charge of 0 isn't counted, since some of the charge is in a band. If it is counted, then by DD-RSH-CAM's own states, at +4, +3, +2, +1 and 0, (+1/0) lies 0.20 eV inside the conduction band, and (+2/+1) lies 0.48 eV inside the conduction band. The energy of so spread an electron depends on the cell. At its one k-point, the perfect crystal's lowest empty level lies 0.74 eV above the conduction-band bottom, and the electron gains up to 0.40 eV by exchange with itself.", "No charge more positive than +4 was calculated, though it may reach one, so a level may be missing, and the formation energy too high."]}, "run_times": ["HSE06 single point, with a search for lower states, in our DFT code (112 atoms): 18 s on one H100.", "HSE06 relaxation, with a search for lower states, in our DFT code (112 atoms): 21 s on one H200.", "HSE06 band edges of the host in our DFT code (28 atoms): 30 s on 16 vCPUs (AMD EPYC).", "HSE06 relaxation of the host's own cell in our DFT code (28 atoms): 87 s on 8 vCPUs (AMD EPYC).", "HSE06 band edges of the host in our DFT code (28 atoms): 61 s on 8 vCPUs (AMD EPYC).", "HSE06 relaxation, with a search for lower states, in our DFT code, 9 runs (113 atoms): 1,450 to 10,175 s each on 16 vCPUs (AMD EPYC, Intel Xeon).", "DD-RSH-CAM single point, with a search for lower states, in our DFT code (112 atoms): 419 s on 16 vCPUs (AMD EPYC).", "DD-RSH-CAM relaxation, with a search for lower states, in our DFT code, 8 runs (112 to 113 atoms): 544 to 35,804 s each on 16 vCPUs (AMD EPYC, Intel Xeon).", "DD-RSH-CAM band edges of the host in our DFT code (28 atoms): 41 s on 16 vCPUs (AMD EPYC).", "DD-RSH-CAM relaxation of the host's own cell in our DFT code (28 atoms): 169 s on 8 vCPUs (Intel Xeon).", "DD-RSH-CAM band edges of the host in our DFT code (28 atoms): 123 s on 8 vCPUs (AMD EPYC).", "HSE06 single point, with a search for lower states, in our DFT code (113 atoms): 611 s on 16 vCPUs (AMD EPYC)."]}